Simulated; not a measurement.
{"material": "amorphous Zn₂₈Sn₂₇Ga₂₄In₂₁ oxide", "family": "amorphous oxide semiconductors", "design": {"base": "In", "second": "Ga", "second_percent": 24, "third": "Sn", "third_percent": 27, "fourth": "Zn", "fourth_percent": 28}, "nominal_atomic_percent": {"Ga": 9.62, "In": 8.42, "O": 59.92, "Sn": 10.82, "Zn": 11.22}, "method": "One cell of this glass, which learned potentials quenched from the melt and DFT then relaxed. One cell's values scatter about the glass's. Springs kept the hot anions from pairing. So fast a quench leaves more disorder than a real glass has, and the composition may really crystallise or unmix. VASP then calculated the cells in r²SCAN+rVV10 at one k-point, without spin. A cell counts as relaxed if no force is over 0.15 eV/Å. A learned potential proposes how the ions follow a strain or a field, and directions in which it slides are pinned. That can leave one cell's modulus a fifth too high. The moduli are Voigt's averages, an upper bound. Neighbours are counted within 1.32 times the cation's usual distance to its three nearest anions, and their means are over the cations. The mean bond length averages each kind of bond's median. The formation energy is from the elements' crystals and molecules, whose runs had their own cutoff and k-meshes, with no correction. The electrons' responses are plain r²SCAN's. ε∞ is from our DFT code, by perturbation theory on a 3×3×3 mesh, with the cells as VASP had relaxed them. The ions' part of κ is VASP's, with Born charges from a finite field at one k-point. The spectrum is VASP's, of independent electrons on a 3×3×3 mesh, with the empty bands raised by HSE06's shift. Tauc's line is fitted where α is 30,000 to 200,000 per cm, and no gap is given where it ends well below the cells' lowest transitions. The index is at 633 nm, from our DFT code's ε∞, with that spectrum's dispersion.", "check_against_measurements": {"summary": "Against measurements on dense films and bulk glasses of oxides and oxynitrides, this method's mean error, and its root-mean-square error in a change, were: density 1% low and 5% (45 cases); Young's modulus 18% low and 21% (29 cases); index 1% high and 3% (34 cases); dielectric constant κ 3% low and 37% (76 cases); Tauc gap 13% low and 23% (31 cases, and 1 with no value). Over amorphous materials of all sorts, they were 1% high and 2% for 50 bond lengths, and 1% high and 13% for 53 coordination numbers. No formation energy or thermal conductivity was compared. Those cases had ε∞ from VASP's finite field at one k-point, so the index and κ with our DFT code's ε∞ haven't been compared with measurements.", "properties": {"density": {"bar": "met", "least_change_taken_as_resolved": "12%"}, "Young's modulus": {"bar": "missed, with an error in a change of 21% (23% among films), against a bar of 11% and 64% for predicting no change", "least_change_taken_as_resolved": "26%"}, "refractive index": {"bar": "missed, with an error in a change of 4.1% among films, against a bar of 3.5% and 19% for predicting no change", "least_change_taken_as_resolved": "7%"}, "dielectric constant κ": {"bar": "missed, with an error in a change of 37% (45% among films), against a bar of 15% and 90% for predicting no change", "least_change_taken_as_resolved": "57%"}, "mean bond length": {"bar": "missed, with an error in a change of 2.7% among films, against a bar of 2% and 22% for predicting no change", "least_change_taken_as_resolved": "4%"}, "mean coordination number": {"bar": "missed, with an error in a change of 13% (15% among films), against a bar of 10% and 69% for predicting no change", "least_change_taken_as_resolved": "17%"}}}, "atoms_in_the_cell": {"Ga": 10, "In": 8, "O": 61, "Sn": 11, "Zn": 12}, "density_g_per_cm3": 6.017, "youngs_modulus_gpa": 107.146, "mean_coordination": 5.024, "mean_bond_length_angstrom": 2.037, "formation_energy_ev_per_atom": -1.759, "static_dielectric_constant": 12.773, "refractive_index": 2.071, "bulk_modulus_gpa": 99.185, "shear_modulus_gpa": 40.587, "electronic_dielectric_constant": 4.088, "hse06_gap_between_levels_at_gamma_ev": 2.51, "failures": [], "structure_from_the_learned_potential": {"cubic_cell_side_angstrom": 10.918, "positions_angstrom": {"Ga": [[9.561, 9.722, 5.622], [7.372, 8.015, 1.812], [3.903, 7.551, 3.881], [1.587, 6.659, 10.051], [3.295, 9.102, 8.873], [8.336, 5.263, 2.104], [5.209, 9.209, 0.198], [0.265, 5.136, 2.978], [9.093, 2.593, 3.92], [2.261, 0.631, 6.616]], "In": [[8.656, 1.322, 6.94], [6.111, 6.974, 8.655], [1.096, 8.357, 4.579], [0.236, 3.774, 5.917], [9.019, 6.677, 4.899], [8.402, 9.878, 10.019], [4.753, 5.69, 1.079], [0.238, 9.445, 8.269]], "O": [[1.774, 7.759, 8.588], [10.788, 2.062, 4.44], [7.827, 0.672, 0.449], [4.361, 7.797, 8.024], [2.792, 5.549, 10.784], [10.173, 5.576, 1.344], [6.601, 8.714, 9.96], [8.061, 6.894, 3.066], [10.268, 1.093, 2.001], [3.953, 5.792, 3.053], [4.032, 1.206, 6.654], [1.347, 10.526, 1.778], [0.858, 7.837, 0.374], [10.478, 10.745, 9.967], [6.585, 2.008, 6.763], [1.488, 4.539, 4.395], [8.114, 8.516, 5.42], [4.748, 9.288, 4.299], [2.703, 1.682, 3.45], [9.462, 4.337, 3.352], [9.605, 8.26, 9.223], [5.548, 7.843, 1.496], [5.616, 5.467, 10.125], [7.396, 9.829, 2.798], [2.818, 7.629, 5.584], [9.0, 3.051, 5.828], [2.497, 8.295, 3.01], [10.101, 10.781, 7.052], [10.726, 8.291, 6.358], [5.741, 2.147, 9.587], [5.933, 9.888, 6.69], [1.989, 10.611, 4.996], [8.273, 0.209, 5.13], [8.58, 3.062, 8.428], [3.467, 8.728, 10.706], [4.602, 3.69, 4.538], [5.636, 0.729, 3.978], [5.163, 10.904, 1.093], [7.627, 2.28, 2.923], [8.003, 6.577, 0.505], [4.023, 3.619, 1.443], [0.521, 2.839, 10.431], [5.885, 4.843, 7.469], [7.991, 6.02, 8.453], [8.957, 8.906, 1.007], [1.423, 4.01, 1.938], [1.42, 4.917, 7.346], [10.847, 6.759, 3.86], [10.54, 9.889, 3.962], [2.131, 10.286, 7.977], [9.685, 5.435, 6.521], [3.375, 3.197, 9.361], [6.481, 4.923, 2.259], [4.555, 10.576, 9.253], [2.513, 1.479, 0.319], [5.36, 6.973, 4.964], [7.455, 5.14, 5.155], [10.761, 5.87, 9.703], [8.329, 3.697, 0.177], [7.645, 0.434, 8.69], [1.251, 2.131, 6.9]], "Sn": [[7.825, 4.413, 7.001], [9.901, 7.264, 0.168], [5.789, 5.257, 4.119], [6.687, 9.898, 4.8], [0.889, 0.669, 3.488], [6.675, 0.755, 2.184], [2.4, 3.538, 0.191], [5.613, 0.602, 7.858], [0.574, 0.907, 0.356], [7.704, 2.12, 9.984], [2.988, 3.708, 3.268]], "Zn": [[2.169, 3.321, 8.004], [7.541, 5.179, 10.181], [4.252, 1.114, 10.591], [9.907, 6.615, 8.023], [2.178, 6.557, 6.971], [10.221, 4.22, 10.76], [9.454, 10.219, 2.356], [3.756, 0.023, 3.936], [4.617, 8.407, 6.226], [2.205, 8.904, 1.263], [5.046, 3.948, 8.896], [5.296, 2.131, 5.344]]}}, "structure_relaxed_by_dft": {"cubic_cell_side_angstrom": 10.892, "positions_angstrom": {"Ga": [[9.538, 9.694, 5.609], [7.357, 7.991, 1.806], [3.905, 7.538, 3.856], [1.59, 6.639, 10.009], [3.286, 9.074, 8.848], [8.314, 5.203, 2.059], [5.186, 9.192, 0.2], [0.27, 5.126, 2.956], [9.061, 2.583, 3.922], [2.243, 0.638, 6.611]], "In": [[8.658, 1.316, 6.946], [6.113, 6.975, 8.623], [1.098, 8.347, 4.572], [0.242, 3.773, 5.901], [9.005, 6.643, 4.863], [8.379, 9.853, 9.996], [4.751, 5.684, 1.059], [0.238, 9.415, 8.26]], "O": [[1.766, 7.745, 8.545], [10.763, 2.058, 4.449], [7.811, 0.662, 0.471], [4.349, 7.762, 8.002], [2.785, 5.534, 10.782], [10.163, 5.556, 1.318], [6.587, 8.69, 9.941], [8.018, 6.84, 3.052], [10.231, 1.133, 1.993], [3.934, 5.781, 3.03], [4.025, 1.198, 6.644], [1.31, 10.503, 1.773], [0.845, 7.835, 0.339], [10.447, 10.731, 9.945], [6.58, 2.022, 6.773], [1.496, 4.539, 4.385], [8.091, 8.483, 5.401], [4.746, 9.273, 4.284], [2.693, 1.683, 3.456], [9.448, 4.331, 3.355], [9.567, 8.246, 9.186], [5.522, 7.824, 1.507], [5.605, 5.467, 10.079], [7.386, 9.813, 2.791], [2.817, 7.605, 5.564], [8.974, 3.034, 5.832], [2.495, 8.307, 3.005], [10.094, 10.748, 7.04], [10.698, 8.248, 6.354], [5.732, 2.153, 9.597], [5.929, 9.863, 6.692], [1.98, 10.575, 4.995], [8.254, 0.221, 5.126], [8.574, 3.073, 8.446], [3.448, 8.681, 10.682], [4.597, 3.689, 4.53], [5.625, 0.743, 3.986], [5.144, 10.881, 1.105], [7.592, 2.305, 2.911], [7.976, 6.551, 0.489], [4.033, 3.593, 1.448], [0.539, 2.837, 10.349], [5.869, 4.834, 7.429], [7.983, 6.02, 8.405], [8.941, 8.879, 1.002], [1.41, 3.957, 1.933], [1.427, 4.889, 7.346], [10.83, 6.767, 3.816], [10.51, 9.87, 3.949], [2.12, 10.286, 7.993], [9.68, 5.41, 6.48], [3.372, 3.18, 9.348], [6.452, 4.886, 2.228], [4.554, 10.542, 9.249], [2.501, 1.468, 0.333], [5.369, 6.962, 4.943], [7.443, 5.102, 5.134], [10.733, 5.863, 9.649], [8.318, 3.702, 0.215], [7.633, 0.439, 8.68], [1.186, 2.11, 6.906]], "Sn": [[7.807, 4.393, 6.983], [9.869, 7.24, 0.146], [5.789, 5.248, 4.093], [6.674, 9.873, 4.796], [0.882, 0.671, 3.489], [6.647, 0.762, 2.196], [2.412, 3.523, 0.205], [5.606, 0.606, 7.854], [0.562, 0.924, 0.355], [7.691, 2.118, 9.993], [2.991, 3.703, 3.266]], "Zn": [[2.05, 3.266, 8.09], [7.532, 5.157, 10.124], [4.244, 1.12, 10.577], [9.909, 6.624, 7.954], [2.202, 6.515, 6.949], [10.205, 4.213, 10.687], [9.432, 10.208, 2.335], [3.749, 0.034, 3.942], [4.602, 8.39, 6.207], [2.184, 8.884, 1.255], [5.024, 3.945, 8.853], [5.29, 2.144, 5.353]]}}, "run_times": ["r²SCAN response to a field in our DFT code, 4 runs (100 to 102 atoms): 28 to 35 s each on one H100."]}